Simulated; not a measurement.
{"series": "Competing phases: rutile TiO₂ with 4 Ga for Ti in 8 formula units, made neutral, in the lowest arrangement found, stress-free", "what_changes": "what makes it neutral", "about": "These values are gathered from the members' own records, and the series may have further members that aren't given here. A pair of members is compared in the methods that have both. The methods disagree on it if two put it in opposite orders, each by more than any stated margin, and it's otherwise too close to tell if one is within that margin. Signs are counted likewise. A percentage is null where the mean size is within the margin. Agreement between methods doesn't show that they're right.", "quantities": [{"quantity": "the anatase phase's energy over the rutile one's, in meV per formula unit", "methods_and_checks": ["DFT in VASP at 0 K, in small ordered cells, from structures that the learned potential PET-MAD proposed. Each functional has its own relaxations, but for HSE06, which is on the r²SCAN+rVV10 structures. Of the checks against measurements that bear on such cells, r²SCAN+rVV10 passed none and missed 1, as the members' records say. A doped cell is one arrangement in one shape of cell, either of which can decide the sign of a change. Every method here puts undoped anatase, brookite and α-PbO₂-type TiO₂ below rutile, though all three are measured to lie above it."], "members": [{"member": "2 O vacancies", "note": "As the cell repeats, its added Ga atoms form an endless network of sites under 4.7 Å apart. From some starts the learned potential relaxed the rutile cell into another structure, which it put about 154 meV per formula unit lower, so that cell is probably only metastable. From some starts the learned potential relaxed the anatase cell into another structure, which it put about 64 meV per formula unit lower, so that cell is probably only metastable. The anatase cell is partly rebuilt, since its framework has 5 bonds that the ideal phase lacks.", "r²SCAN+rVV10": -204.1, "PBEsol": -204.9, "LDA": -201.5, "HSE06": -226.7}, {"member": "4 Sb for Ti", "note": "As the cell repeats, its added Ga and Sb atoms form an endless network of sites under 4.7 Å apart.", "r²SCAN+rVV10": 273.4, "PBEsol": 191.1, "LDA": 242.1, "HSE06": 173.6}, {"member": "4 Ta for Ti", "note": "As the cell repeats, its added Ga and Ta atoms form an endless network of sites under 4.7 Å apart.", "r²SCAN+rVV10": 66.6, "PBEsol": -8.7, "LDA": 30.2, "HSE06": -39.7}], "agreement": {"margin": 1.5, "all methods": {"on_each_member's_sign": {"agree": 2, "disagree": 1}, "on_each_pair's_order": {"agree": 3, "disagree": 0}}, "PBEsol against r²SCAN+rVV10": {"on_each_member's_sign": {"agree": 2, "disagree": 1}, "on_each_pair's_order": {"agree": 3, "disagree": 0}, "mean_difference": -52.8, "mean_absolute_difference_as_percent_of_the_mean_size": 29.1, "mean_absolute_difference_in_changes_between_members_as_percent_of_their_mean_size": 17.1}, "LDA against r²SCAN+rVV10": {"on_each_member's_sign": {"agree": 3, "disagree": 0}, "on_each_pair's_order": {"agree": 3, "disagree": 0}, "mean_difference": -21.7, "mean_absolute_difference_as_percent_of_the_mean_size": 12.9, "mean_absolute_difference_in_changes_between_members_as_percent_of_their_mean_size": 8.2}, "HSE06 against r²SCAN+rVV10": {"on_each_member's_sign": {"agree": 2, "disagree": 1}, "on_each_pair's_order": {"agree": 3, "disagree": 0}, "mean_difference": -76.2, "mean_absolute_difference_as_percent_of_the_mean_size": 42.0, "mean_absolute_difference_in_changes_between_members_as_percent_of_their_mean_size": 17.5}}}, {"quantity": "the α-PbO₂-type phase's energy over the rutile one's, in meV per formula unit", "methods_and_checks": ["DFT in VASP at 0 K, in small ordered cells, from structures that the learned potential PET-MAD proposed. Each functional has its own relaxations, but for HSE06, which is on the r²SCAN+rVV10 structures. Of the checks against measurements that bear on such cells, r²SCAN+rVV10 passed none and missed 1, as the members' records say. A doped cell is one arrangement in one shape of cell, either of which can decide the sign of a change. Every method here puts undoped anatase, brookite and α-PbO₂-type TiO₂ below rutile, though all three are measured to lie above it."], "members": [{"member": "2 O vacancies", "note": "As the cell repeats, its added Ga atoms form an endless network of sites under 4.7 Å apart. From some starts the learned potential relaxed the rutile cell into another structure, which it put about 154 meV per formula unit lower, so that cell is probably only metastable. From some starts the learned potential relaxed the α-PbO₂-type cell into another structure, which it put about 87 meV per formula unit lower, so that cell is probably only metastable. The α-PbO₂-type cell is partly rebuilt, since its framework has 2 bonds that the ideal phase lacks.", "r²SCAN+rVV10": -221.9, "PBEsol": -188.5, "LDA": -216.1, "HSE06": -173.6}, {"member": "4 Sb for Ti", "note": "As the cell repeats, its added Ga and Sb atoms form an endless network of sites under 4.7 Å apart.", "r²SCAN+rVV10": 39.5, "PBEsol": 38.9, "LDA": 30.9, "HSE06": 55.8}, {"member": "4 Ta for Ti", "note": "As the cell repeats, its added Ga and Ta atoms form an endless network of sites under 4.7 Å apart.", "r²SCAN+rVV10": -106.8, "PBEsol": -104.0, "LDA": -119.2, "HSE06": -89.4}], "agreement": {"margin": 1.5, "all methods": {"on_each_member's_sign": {"agree": 3, "disagree": 0}, "on_each_pair's_order": {"agree": 3, "disagree": 0}}, "PBEsol against r²SCAN+rVV10": {"on_each_member's_sign": {"agree": 3, "disagree": 0}, "on_each_pair's_order": {"agree": 3, "disagree": 0}, "mean_difference": 11.9, "mean_absolute_difference_as_percent_of_the_mean_size": 10.0, "mean_absolute_difference_in_changes_between_members_as_percent_of_their_mean_size": 13.0}, "LDA against r²SCAN+rVV10": {"on_each_member's_sign": {"agree": 3, "disagree": 0}, "on_each_pair's_order": {"agree": 3, "disagree": 0}, "mean_difference": -5.07, "mean_absolute_difference_as_percent_of_the_mean_size": 7.3, "mean_absolute_difference_in_changes_between_members_as_percent_of_their_mean_size": 7.0}, "HSE06 against r²SCAN+rVV10": {"on_each_member's_sign": {"agree": 3, "disagree": 0}, "on_each_pair's_order": {"agree": 3, "disagree": 0}, "mean_difference": 27.3, "mean_absolute_difference_as_percent_of_the_mean_size": 22.3, "mean_absolute_difference_in_changes_between_members_as_percent_of_their_mean_size": 12.2}}}]}